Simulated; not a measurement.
{"fragment": "Mo(CO)4", "formula": "MoC4O4", "face": "Mo(111)", "about": "Part of a network of reactions for the thermal atomic layer deposition of Mo on itself. The slab was cut from the crystal at rev-vdW-DF2's lattice (a = 3.149 Å), and is 9.7 Å thick, with its lowest 50% of atoms held. In rev-vdW-DF2 its surface energy is 8% above that of the lowest face that was tried, (110). In rev-vdW-DF2's tests of this slab with Cl, CO and an adatom, a finer k-mesh than the energies' moved an energy of adsorption by up to 0.03 eV (1.5%), a wider cell (where the site was the same) by 0.010 eV (0.6%), and more held layers by 0.06 eV (3.7%), where the percentages are of those energies' mean size.", "method": "Plane-wave PAW DFT. rev-vdW-DF2 made the structures and vibrations, from starts that learned potentials proposed, and r²SCAN+rVV10, optB88-vdW and RPBE are single points on those structures. optB88-vdW is close kin to rev-vdW-DF2, so their agreement shows little, and RPBE has no dispersion, so it binds large fragments too weakly. A star marks what is adsorbed. Each fragment is alone in its cell on a clean face, where a film that grows is crowded and rough. Energies are electronic, with no zero-point energy unless they say so. The slab is Mo84, with its lowest 42 atoms held, in a cell of 1.20 nm² by 27.5 Å, with a dipole correction. Its k-mesh is 2×2 shifted for structures and 3×3 shifted for energies, which are extrapolated from a Gaussian smearing of 0.2 eV. Each energy had a search for lower electronic states. rev-vdW-DF2's also tested for a magnet, and the other methods have spin only where it found one. Free molecules and solids were relaxed in rev-vdW-DF2 too, in cells and meshes of their own, and each method has one cutoff for them and the slab. Atoms count as bonded within 1.22 times the sum of their covalent radii plus 0.1 Å, and hollows of different stacking aren't told apart. Wavenumbers are with the slab held still, so by the reduced mass the stretch of a bond to one of its atoms is too low, by up to about half where that atom is much the lighter.", "search": "The learned potential PET-MAD relaxed 112 starts, which were made by docking it at random sites. It then tried 96 changes to the lowest. Another learned potential relaxed 144 more starts. DFT relaxed 5 of the proposed structures.", "known_errors": ["Against 9 binding energies of H, O and small molecules on Ru, Rh and Ir, derived from measurements, the mean absolute error was 0.33 eV (29% of the mean size) in rev-vdW-DF2, 0.49 (43%) in r²SCAN+rVV10, 0.33 (29%) in optB88-vdW and 0.29 (25%) in RPBE. In rev-vdW-DF2, all of them were too strong. RPBE's error is mostly that of NH₃ and two alkanes, which it binds too weakly or not at all. In rev-vdW-DF2, 7 differences between them of over 0.2 eV (0.61 on average) were 25% off, and 100% had the right sign. So rev-vdW-DF2 missed our pass mark (0.2 eV and 25%, with differences under 50% off and 85% right in sign). Trends between faces are barely tested. No measured case had a halogen, a precursor or a large ligand, or was on Mo or a compound.", "In all 26 whole reactions that were checked against tabulated enthalpies (of metal halides, carbonyls and RuO₄), all four methods put the way from the gaseous precursor to the film too far uphill, by a mean 1.6 to 1.9 eV a molecule (47% to 57% of the mean size). Their spread doesn't show this error, and how it's shared among the steps is unknown.", "A random 75 early fragments were searched again, about three times as hard and from another seed. In rev-vdW-DF2 that found a state over 0.1 eV lower (3% of a mean formation energy) in 6 of them, by at most 0.8 eV. The larger ones among them had had about 50 to 65 starts on PET-MAD, where later ones have 112."], "first_starts_that_became_something_else_on_PET-MAD": {"Mo(CO)3* + CO*": 30, "Mo(CO)2* + 2 CO*": 4, "MoOC(CO)3*": 1, "Mo(OCCO)(CO)2*": 1}, "formation_energy_eV": {"reaction": "Mo(solid) + 4 CH4(g) + 4 H2O(g) → Mo(CO)4* + 12 H2(g)", "rev-vdW-DF2": 3.57, "r²SCAN+rVV10": 4.16, "optB88-vdW": 3.3, "RPBE": 5.55, "range": "2.25 eV, 54% of their mean size (0.86 eV without RPBE)", "signs": "agree"}, "in_rev-vdW-DF2": {"bonded": "Mo to 7 Mo; C to 2 Mo (×2); O to 2 Mo (×2); C to 1 Mo (×2)", "bonds_to_the_slab_Å": {"Mo1–Mo(s)": [2.73, 2.76, 2.97, 2.97, 3.1, 3.12, 3.37], "C2–Mo(s)": [2.04, 2.15], "O3–Mo(s)": [2.17, 2.28], "C4–Mo(s)": [2.04, 2.15], "O5–Mo(s)": [2.18, 2.27], "C6–Mo(s)": [2.37], "C8–Mo(s)": [2.38]}, "own_bonds_Å": {"Mo1–C2": 2.27, "C2–O3": 1.31, "Mo1–C4": 2.28, "C4–O5": 1.31, "Mo1–C6": 2.0, "C6–O7": 1.18, "Mo1–C8": 2.0, "C8–O9": 1.18}, "bader_charge_e": -2.45, "bader_charges_e": {"Mo1": 0.95, "C2": -0.04, "O3": -1.12, "C4": -0.04, "O5": -1.12, "C6": 0.56, "O7": -1.1, "C8": 0.56, "O9": -1.1}, "work_function_eV": {"clean": 4.27, "with_it": 4.98}, "d_band_centre_of_the_bonded_atoms_when_clean_eV": -0.15, "largest_move_of_a_slab_atom_Å": 0.4, "wavenumbers_cm-1": "43 49 70 72 121 153 162 178 212 287 305 309 348 368 378 411 424 427 444 462 509 516 548 1136 1164 1773 1798", "poses_and_their_eV_above_it_on_the_structures_mesh": [["Mo to 7 Mo; C to 2 Mo (×2); O to 2 Mo (×2); C to 1 Mo (×2)", 0.0], ["Mo to 7 Mo; C to 1 Mo (×2); C to 2 Mo (×2); O to 2 Mo (×2)", 0.01], ["Mo to 7 Mo; C to 2 Mo (×2); O to 2 Mo (×2); C to 1 Mo (×2)", 0.03], ["Mo to 6 Mo; C to 2 Mo (×2); O to 2 Mo (×2); C to 1 Mo; C to 3 Mo; O to 1 Mo", 0.37], ["Mo to 4 Mo; C to 2 Mo; O to 1 Mo (×2); C to 4 Mo; C to 1 Mo", 0.41]], "structure_Å": "Mo1 0.00 0.00 1.23; C2 -2.00 1.06 1.28; O3 -3.24 0.66 1.43; C4 0.93 2.08 1.28; O5 2.15 2.52 1.43; C6 -1.04 -1.40 2.21; O7 -1.69 -2.16 2.84; C8 1.68 -0.48 2.22; O9 2.64 -0.70 2.87; Mo(s) 0.07 -0.20 -1.52; Mo(s) 1.78 1.72 -0.67; Mo(s) -2.45 0.26 -0.66; Mo(s) 0.91 -2.63 -0.67; Mo(s) -1.57 -2.23 0.05; Mo(s) -0.84 2.43 0.33; Mo(s) 2.62 -0.77 0.05; Mo(s) -4.94 0.81 0.09; Mo(s) 3.42 3.67 0.08"}, "run_times": ["a search for a fragment's poses with the learned potential PET-MAD (93 atoms): 1,129 s on 16 vCPUs (AMD EPYC).", "relaxations with a learned potential, and not DFT (93 atoms): 28 s on one shared H100.", "rev-vdW-DF2 relaxation of a slab, 6 runs (84 to 93 atoms): 71 to 774 s each on 16 vCPUs (AMD EPYC, Intel Xeon).", "rev-vdW-DF2 single point on a slab, with a search for lower electronic states, 3 runs (84 to 93 atoms): 73 to 725 s each on 16 vCPUs (AMD EPYC, Intel Xeon).", "r²SCAN+rVV10 single point on a slab, with a search for lower electronic states, 2 runs (84 to 93 atoms): 220 to 546 s each on 16 vCPUs (AMD EPYC, Intel Xeon).", "optB88-vdW single point on a slab, with a search for lower electronic states, 2 runs (84 to 93 atoms): 70 to 115 s each on 16 vCPUs (AMD EPYC).", "RPBE single point on a slab, with a search for lower electronic states, 2 runs (84 to 93 atoms): 80 to 145 s each on 16 vCPUs (AMD EPYC, Intel Xeon).", "rev-vdW-DF2 force constants of an adsorbate by finite differences in the DFT code, 2 runs (93 atoms): 568 to 793 s each on 16 vCPUs (AMD EPYC)."]}